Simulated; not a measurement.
{"film": "amorphous In–Ga–Zn oxide (In:Ga:Zn = 4:2:3)", "defect": "a proton", "series": "Protons in whole cells of amorphous In–Ga–Zn oxides, from film to film", "method": "Plane-wave PAW DFT in our DFT code, at the one k-point (¼, ¼, ¼) and at the film's own fixed lattice. r²SCAN found the structures, with the middle of a smooth cutoff at 330 eV in the searches and then at 540 eV. HSE06, DD-PBE0 and HISS are single points at those structures, at 510 eV. DD-PBE0 has 1/ε∞ = 0.267 of exact exchange, by the film's calculated ε∞, and HISS is a double range-separated hybrid. An even number of electrons was relaxed without spin, and then tested for a lower magnetic state in r²SCAN, but not in the hybrids. \"HSE06, relaxed\" has each structure converged again in HSE06. The search alone was at the k-point (½, ½, ½). A site is named by the metals about its O in the perfect film. The proton was relaxed from three starts on every O, and from more on the lower ones, with no anneal of the film. The hydride was relaxed in holes throughout the cell, and again about the lowest. A minimum or a hop wasn't kept if its atoms that move over 0.5 Å are 20 or more, and form a chain across the cell, and so join their own images. A glass can relax for good when it's disturbed. So at low or limiting minima the defect was undone and the film relaxed, and any gain of over 0.05 eV was added back there, and at each minimum that is nearer to that film than to the first. That test can miss a gain, so a low site may still owe some of its depth to one. It can also find a gain that a form hadn't taken, which puts that form too high. At −1, H was also searched throughout the cell as a hydroxyl beside two electrons that metals trap, mostly by drawing two metals together as the O between them made way. That search was at (¼, ¼, ¼), and passed over any form whose undoing left the glass itself lower. Each such form has its own correction for images. It had no hops, so how fast it arises is unknown. The table's energies are r²SCAN single points at 540 eV on the search's structures. An O's lowest minimum may also be one that the search for hops came upon, and the low sites were searched hardest. The cell's lowest were relaxed again at 540 eV. A linear fit of ours, of the hybrids' energies to interatomic distances, then picked any further minima of charge +1 that a hybrid might put under the lowest, and up to three of those were converged too. One was passed over if it lay in another relaxed film, or if its own or a neighbour's undoing showed a gain in r²SCAN, or by that fit one of over half its depth in a hybrid. No value is the fit's. A formation energy has the Fermi level at the same method's conduction edge, with the atoms at rest, counts O from ½O₂ and H from ½H₂, and has Kumagai and Oba's correction for a charge's images, as the mean over the cell's converged structures at that charge. The level is the Fermi level at which the lowest forms that were found at the two charges tie, wherever they lie in the cell. It's counted from that edge, so one in the gap is negative. Lengths, charges and harmonic wavenumbers are r²SCAN's. In, Ga and Zn count as bonded to O within 2.65, 2.35 and 2.5 Å, and to H within 2.45, 2.2 and 2.25. A bond to O is broken or made if it passes that by 0.15 Å on both sides.", "film's_making": "The film is modelled by 6 cubic, periodic and stoichiometric cells of 168 atoms, with no surface and no hydrogen of their own. A learned potential cooled each from a melt, at 10 K/ps from 1,900 to 700 K, at no pressure. 2 more of this film's cells were dropped for beginning to crystallise. r²SCAN relaxed the cells to zero pressure, though a cube keeps a shear stress of about 1 GPa, and aged them: it put a vacancy (neutral, and +2) or a proton at each O, or a hydride beside each metal atom, relaxed, undid that and relaxed again, and kept any form that was over 0.04 eV lower with no O–O or metal–metal bond. A wider search can still find lower ones. A sputtered or ALD film isn't made so, and its structure may differ.", "known_errors": "In six cells of different compositions, r²SCAN's search for the proton went on with more starts at every O and about 70% more hops, which lowered the lowest site in one, by 0.06 eV. An anneal by a learned potential, of 32 ps at up to 900 K, then led to a deeper site in two, by 0.12 and 0.18 eV (9 and 15% of the long-range barrier), or in all six, by up to 0.5, if changes that span the cell count. None of those cells was of lowered density. Some of a site's depth in a hybrid may be a gain of the film's that r²SCAN lacks. The remaining tests were of defects at single sites in such films. Forms in five compositions were relaxed again in cells eight times as large, in r²SCAN at the lower cutoff and with no new search. Some bare vacancies then gave their electrons to the band, and fell by 0.4 to 1.5 eV (30% of r²SCAN's gap or more), so the small cell can hold forms that a film wouldn't. They were all three neutral ones whose filled level lay within 0.3 eV of the conduction edge, three of 13 from there to 0.7, and seven of nine at +1 within 0.6, but none of 13 deeper forms. With electrons kept at the defect, 39 levels moved by 0.05 eV (root mean square; 4% of that gap), and 81 formation energies by 0.06, but 20 others, in which more than five atoms move over 0.5 Å, by 0.18 (15%). At the same structures, 16 r²SCAN levels differed in VASP by 0.04 eV, and 40 formation energies by 0.07 (root mean squares; 3 and 5% of the gap). From each method's conduction edge, 29 levels lay on average 0.57 eV higher in r²SCAN than in the RPA with G₀W₀'s edge, and 0.40 higher in HSE06 (19 and 14% of G₀W₀'s gap). DD-PBE0's and HISS's differed from the RPA's by 2 and 5% of it (root mean squares), though their gaps are 17% wider. Those tests were made before the hydroxyl was searched at −1. With about twice the starts its energy stayed within 0.05 eV at 17 of 24 sites, fell at six, by up to 0.3 eV (about 25% of r²SCAN's gap), and rose at one, by 0.4. A site then also starts from the whole cell's other minima, which lowered about one in eight, by a median of 0.3 eV and up to 1.2. Others may be missed by as much. In cells eight times as large, 20 forms with two electrons trapped beside one H were relaxed again too. Five of the nine whose filled level lay over r²SCAN's conduction edge or within 0.3 eV of it gave them to the band, but none of 11 deeper ones. With their electrons kept, their levels moved by 0.05 eV (root mean square; 3% of r²SCAN's gap). With the hydroxyl, 13 r²SCAN levels differed in VASP by 0.02 eV (2% of the gap), and 11 lay on average 0.57 eV over the RPA's, HSE06's 0.36 over, DD-PBE0's 0.04 under and HISS's 0.06 over (19, 12, 1 and 2% of G₀W₀'s gap). The correction for images puts its whole charge at the H, which by a model of two point charges lowers its level by about 0.02 eV.", "lab_check": "We found no measured thermodynamic level or formation energy of this defect in an amorphous film, so those and their trends with composition are unchecked. r²SCAN and HSE06 make H a shallow donor in crystalline ZnO, In₂O₃ and β-Ga₂O₃, as H or muonium is observed to be, while DD-PBE0 and HISS put its (+1/−1) level 0.3 eV under β-Ga₂O₃'s conduction edge. In dense amorphous InGaZnO₄ each method makes the lowest H⁺ stabler than the lowest H⁻ up to the conduction edge, in all eight cells, and in HSE06 no neutral atom was stable at any of 58 sites, as measured carriers and muons imply. A hydroxyl beside two trapped electrons, which was searched after that check, is stabler than the cell's lowest H⁺ at the edge in one of them in DD-PBE0 and HISS, and in none in r²SCAN or HSE06. With no bar set, H⁻'s filled level there (at the 50 or so sites where it stood out from the valence band) was on average 27% shallower in HSE06 than a measured state that grows with H but may be OH's, and 3 to 6% deeper in HISS and DD-PBE0. Five of hydrogen's harmonic wavenumbers in crystalline ZnO and In₂O₃ were 5.3% from measured ones in r²SCAN (root mean square, with the stretches' anharmonicity taken out), which just misses our bar of 5%. HSE06's gap of amorphous InGaZnO₄ is 21% under measured ones, and DD-PBE0's and HISS's are 8 to 9% over.", "cell": {"name": "cell 3", "atoms": "In32 Ga16 Zn24 O96", "side_Å": 13.0, "film's_density_g/cm³": 6.04, "defects_per_cm³": "5e+20"}, "table_in_r²SCAN": {"columns": "the O and its metals; and at its lowest minimum, H's distances to that O and to the next in Å, the furthest move of an atom of the film in Å, and the energy. Energies are in eV, over the table's lowest.", "rows": ["72 GaZn2 1.034 1.54 1.5 0.23", "73 InZn3 1.000 1.70 1.3 0.92", "74 In2GaZn 0.978 1.96 0.7 1.12", "75 In4 0.973 2.10 0.6 1.28", "76 In2Zn 0.988 2.10 0.8 1.11", "77 In2GaZn 0.986 1.86 0.8 1.25", "78 InGaZn2 0.976 2.19 1.9 1.13", "79 Ga2Zn 1.004 1.80 0.4 1.52", "80 In2GaZn 1.067 1.42 0.9 0.54", "81 In2Ga 0.976 2.47 1.4 0.96", "82 InGaZn 0.989 1.76 0.4 0.47", "83 In2Zn2 0.983 2.01 1.0 1.06", "84 InGaZn 0.995 1.67 0.8 0.24", "85 In3 0.976 2.12 1.6 0.42", "86 In2GaZn 0.994 1.77 0.7 0.62", "87 In2GaZn 0.988 1.75 0.5 1.32", "88 InZn2 1.004 1.69 0.4 0.40", "89 InGaZn 0.975 2.22 0.5 1.09", "90 InZn2 0.984 1.96 0.7 0.21", "91 InGa2 1.023 1.62 0.3 1.03", "92 In3Zn 1.018 1.57 0.7 1.40", "93 InGaZn 0.984 1.81 0.6 0.45", "94 In2Ga 0.989 1.74 0.9 1.21", "96 In3Zn 0.987 1.79 1.3 1.13", "97 InGaZn 0.981 2.03 0.4 1.52", "98 InGaZn 1.006 1.73 0.8 0.47", "99 In3 0.973 2.23 0.7 0.99", "100 In2Zn2 1.009 1.69 1.1 0.68", "101 In2Zn2 0.972 2.00 1.3 0.00", "102 In2GaZn 0.997 1.72 0.9 1.66", "103 InGaZn 0.973 2.35 0.5 1.19", "104 InGaZn 0.973 2.50 0.3 1.07", "105 In4 0.990 1.81 0.5 1.73", "106 InGaZn 0.982 2.23 0.6 1.41", "107 InGa2 1.001 1.65 0.8 0.93", "108 In2Zn2 1.006 1.62 1.7 1.28", "109 In2Zn 0.988 1.97 0.7 0.96", "110 InGa2Zn 1.015 1.63 0.9 1.12", "111 In2Zn 0.989 2.00 1.2 0.82", "112 Ga3 0.987 1.80 0.6 1.03", "113 InGaZn 0.968 2.68 1.3 0.88", "114 InGaZn 0.988 1.95 0.5 1.14", "115 GaZn2 0.974 2.25 0.7 0.73", "116 In3 0.983 1.97 0.4 1.18", "117 Zn4 0.971 2.17 1.3 0.76", "118 In2Zn 0.989 1.81 1.3 0.36", "119 In3Zn 0.969 2.16 0.8 1.21", "120 In2Ga2 0.971 2.12 1.0 0.81", "121 In2GaZn 0.973 2.37 0.5 1.41", "122 InGaZn2 0.974 1.95 0.4 1.50", "123 In2Zn2 0.984 1.85 0.6 0.78", "124 In3 0.968 2.37 0.3 0.68", "125 InGaZn2 1.022 1.60 0.8 1.09", "126 In3 0.970 2.49 0.5 0.78", "127 In3Ga 0.976 2.36 0.5 1.61", "128 In4 0.996 1.73 3.3 0.63", "129 In4 0.981 1.79 3.3 0.26", "130 In2Zn 1.036 1.52 0.8 0.57", "131 In2GaZn 0.987 1.78 0.5 0.85", "132 InZn2 0.977 1.87 1.5 0.44", "133 InZn3 1.015 1.59 1.3 0.78", "134 In2Zn2 0.985 1.72 0.8 0.76", "135 In3Zn 1.011 1.66 0.8 0.96", "136 In2Ga 0.987 1.76 1.2 0.21", "137 In3 0.977 2.23 0.8 0.84", "138 InGa3 1.016 1.58 1.5 1.15", "139 InGa2 0.990 1.83 0.6 1.09", "140 In2GaZn 1.035 1.48 1.4 0.07", "141 In2Zn2 0.971 2.19 1.2 0.72", "142 InGa2 0.999 1.88 0.3 1.14", "143 In3Ga 1.020 1.62 0.3 0.74", "144 In3Zn 0.973 2.74 0.6 1.23", "145 In3 0.995 1.77 0.5 0.30", "146 In3Ga 0.973 2.27 0.8 1.25", "147 InGaZn 0.972 2.51 0.3 1.42", "148 In2Zn2 0.983 1.78 0.7 0.83", "149 In3Zn 0.987 1.83 0.6 1.12", "150 In3Ga 0.976 1.87 0.6 1.48", "151 In3Zn 0.974 1.85 1.1 0.78", "152 In3Ga 0.984 1.86 0.5 1.06", "153 GaZn2 1.005 1.78 0.5 1.15", "154 InGaZn 0.996 1.69 0.3 0.92", "155 In2Zn 0.981 2.10 1.6 0.65", "156 Ga2Zn 1.004 1.67 0.5 0.87", "157 In2Zn 1.016 1.66 0.4 0.52", "158 InGa2Zn 1.011 1.63 0.8 1.26", "159 In2GaZn 0.971 2.20 0.6 1.13", "160 InGaZn2 0.985 1.88 1.6 0.32", "161 In2Zn 0.972 2.30 1.1 0.29", "162 In2Ga2 0.976 1.97 0.8 0.73", "163 GaZn3 0.975 2.45 1.1 1.56", "164 In3Zn 0.987 1.77 0.8 0.83", "165 InGa2Zn 0.983 2.20 0.7 1.79", "166 In2Zn2 0.995 1.67 0.8 0.61", "167 InZn2 0.992 1.73 1.2 0.32"], "mean_eV": 0.91, "standard_deviation_eV": 0.4, "mean_by_metals_eV": {"InZn2": "0.34 at 4 sites", "In2Zn": "0.66 at 8 sites", "GaZn2": "0.70 at 3 sites", "In3": "0.74 at 7 sites", "In2Zn2": "0.75 at 9 sites", "In2Ga": "0.79 at 3 sites", "InGaZn": "0.94 at 13 sites", "In4": "0.97 at 4 sites", "In2GaZn": "1.00 at 10 sites", "InGaZn2": "1.01 at 4 sites", "InGa2": "1.05 at 4 sites", "In3Zn": "1.08 at 8 sites", "In3Ga": "1.23 at 5 sites", "InGa2Zn": "1.39 at 3 sites"}}, "O_on_which_no_minimum_was_kept": {"In2Ga": 1}, "cell's_gap_eV": {"r²SCAN": 1.14, "HSE06": 2.24, "DD-PBE0": 3.1, "HISS": 3.12, "HSE06, relaxed": 2.34}, "lowest_at_charge_+1": [{"site": "O 101 (In2Zn2)", "its_metals_in_the_perfect_film_(and_how_many_O_each_has)": "Zn at 2.02 Å (4 O), Zn at 2.06 Å (4 O), In at 2.11 Å (6 O), In at 2.26 Å (6 O)", "hydrogen_is": "a hydroxyl", "hydrogen": [{"nearest_O_Å": 0.972, "next_O_Å": 2.02, "between_those_O_Å": 2.83, "nearest_O's_metals": "Zn at 2.14 Å (4 O), In at 2.16 Å (6 O), In at 2.34 Å (7 O)", "Bader_charge_e": 0.6}], "H's_wavenumbers_cm⁻¹": [3620, 855, 728], "film's_change": {"furthest_move": "Zn by 1.35 Å", "move_over_0.5_Å": "1 Zn", "bonds_broken": "1 Zn–O", "bonds_made": "2 Zn–O"}, "atoms_within_3.5_Å_xyz": "H 0.00 0.00 0.00; O 0.31 -0.03 -0.92; O -1.68 -0.27 1.07; O 1.32 -1.77 1.12; Zn -0.38 -1.25 2.18; Zn -0.54 -1.85 -1.67; In -1.07 1.41 -2.14; In 2.33 0.50 -1.46; O -1.30 2.50 -0.33; O -2.00 -0.68 -2.08; Zn -3.07 -0.28 -0.53; O 3.09 0.51 0.58; Ga -2.41 1.02 2.12; O 0.62 -0.04 3.33; O 1.00 1.13 -3.07; Ga 2.98 -1.11 1.46", "formation_energy_eV": {"r²SCAN": -1.51, "HSE06": -1.34, "DD-PBE0": -0.99, "HISS": -1.02, "HSE06, relaxed": -1.3}}, {"site": "O 140 (In2GaZn)", "its_metals_in_the_perfect_film_(and_how_many_O_each_has)": "Ga at 1.94 Å (4 O), Zn at 2.05 Å (4 O), In at 2.18 Å (6 O), In at 2.20 Å (6 O)", "hydrogen_is": "a hydroxyl", "hydrogen": [{"nearest_O_Å": 1.036, "next_O_Å": 1.48, "between_those_O_Å": 2.51, "nearest_O's_metals": "Ga at 1.95 Å (4 O), In at 2.21 Å (6 O), In at 2.23 Å (6 O)", "Bader_charge_e": 0.64}], "H's_wavenumbers_cm⁻¹": [2369, 1298, 1057], "film's_change": {"furthest_move": "Zn by 1.40 Å", "move_over_0.5_Å": "2 Zn and 1 O", "bonds_broken": "1 In–O and 1 Zn–O", "bonds_made": "2 Zn–O"}, "atoms_within_3.5_Å_xyz": "H 0.00 0.00 0.00; O -0.50 -0.53 -0.74; O 0.91 0.62 0.98; In 2.13 1.36 -0.54; Ga 0.34 -0.65 -2.49; In -0.47 -2.60 0.05; Zn -0.40 1.81 1.98; O -1.25 2.66 0.49; O 1.61 -2.49 -0.51; O 1.57 0.64 -2.49; In -2.58 -0.47 -1.55; In 1.52 -0.46 2.68; O 0.53 -2.33 2.06; O -2.18 -2.19 1.36; O -1.45 0.71 3.09", "formation_energy_eV": {"r²SCAN": -1.45, "HSE06": -1.26, "DD-PBE0": -0.89, "HISS": -0.88, "HSE06, relaxed": -1.22}}], "lowest_H⁻_at_charge_−1,_from_176_starts": [{"hydrogen_is": "H on metal", "hydrogen": [{"nearest_O_Å": 2.789, "its_metals": "In at 1.87 Å (5 O), In at 1.90 Å (5 O)", "Bader_charge_e": -0.44}], "H's_wavenumbers_cm⁻¹": [1614, 715, 536], "film's_change": {"furthest_move": "O by 2.42 Å", "move_over_0.5_Å": "1 O and 1 Zn", "bonds_broken": "1 In–O", "bonds_made": "1 In–O and 1 Zn–O"}, "atoms_within_3.5_Å_xyz": "H 0.00 0.00 0.00; In 1.14 1.18 -0.89; In -1.52 -0.58 0.99; O -0.67 -2.64 0.60; O -1.60 1.66 1.64; O -2.79 0.09 -0.64; O 2.83 -0.02 -0.45; O -0.78 2.58 -1.15; O 1.02 0.41 -2.87; O -0.67 -0.54 2.98; O 1.40 2.75 0.67; Zn -0.54 3.13 0.83; Zn 0.21 -1.49 -2.98; Zn 3.01 -1.19 1.10; Ga -2.52 1.82 -1.47", "formation_energy_eV": {"r²SCAN": 0.05, "HSE06": -0.1, "DD-PBE0": -0.49, "HISS": -0.54, "HSE06, relaxed": -0.14}}, {"hydrogen_is": "H on metal", "hydrogen": [{"nearest_O_Å": 2.804, "its_metals": "In at 1.88 Å (5 O), In at 1.88 Å (5 O)", "Bader_charge_e": -0.44}], "H's_wavenumbers_cm⁻¹": [1614, 718, 533], "film's_change": {"furthest_move": "O by 2.39 Å", "move_over_0.5_Å": "1 O and 2 Zn", "bonds_broken": "1 In–O and 1 Zn–O", "bonds_made": "1 In–O and 2 Zn–O"}, "atoms_within_3.5_Å_xyz": "H 0.00 0.00 0.00; In -1.50 -0.58 0.97; In 1.14 1.21 -0.88; O -0.66 -2.66 0.60; O -1.54 1.72 1.66; O 2.82 0.00 -0.43; O -2.80 0.16 -0.61; O -0.69 2.57 -1.18; O 1.04 0.41 -2.87; O -0.67 -0.53 2.97; O 1.37 2.81 0.70; Zn 0.22 -1.50 -2.97; Zn -0.60 3.22 0.76; Ga -2.48 1.86 -1.45; Zn 3.01 -1.19 1.11", "formation_energy_eV": {"r²SCAN": 0.12, "HSE06": -0.02, "DD-PBE0": -0.41, "HISS": -0.46, "HSE06, relaxed": -0.05}}], "level_(+1/−1)_with_H⁻_alone_at_−1,_from_the_conduction_edge_eV": {"r²SCAN": 0.78, "HSE06": 0.62, "DD-PBE0": 0.25, "HISS": 0.24, "HSE06, relaxed": 0.58}, "methods_agree_on_its_sign": true, "lowest_hydroxyls_beside_two_trapped_electrons_at_charge_−1,_from_401_starts": [{"hydrogen_is": "a hydroxyl", "hydrogen": [{"nearest_O_Å": 0.967, "next_O_Å": 2.37, "between_those_O_Å": 3.32, "nearest_O's_metals": "Zn at 2.12 Å (4 O), Zn at 2.13 Å (4 O), In at 2.28 Å (5 O)", "Bader_charge_e": 0.55}], "trapped_electrons": {"of_the_highest_filled_level": "In with 5 O has 20% (and gains 0.53 e), In with 5 O has 20% (and gains 0.55 e)", "closest_of_those_metals": "In–In at 2.96 Å, against 3.69 in the perfect film"}, "H's_wavenumbers_cm⁻¹": [3715, 842, 742], "film's_change": {"furthest_move": "O by 2.40 Å", "move_over_0.5_Å": "1 O, 1 Zn and 2 In", "bonds_broken": "2 In–O", "bonds_made": "1 In–O and 1 Zn–O"}, "atoms_within_3.5_Å_xyz": "H 0.00 0.00 0.00; O 0.63 -0.73 0.08; O -1.35 1.93 0.24; Zn 0.11 -1.21 2.08; O 0.82 0.65 -2.27; Zn -0.42 -2.29 -0.92; O -1.79 -1.03 -1.41; In -1.32 1.26 -1.78; O -1.74 -0.77 1.73; In 2.54 0.08 -0.89; Zn 0.28 2.94 0.09; Zn -2.94 -0.70 0.12; O 2.11 2.25 -0.03; O 3.14 0.00 1.26; O 1.57 -2.49 1.86", "formation_energy_eV": {"r²SCAN": -0.42, "HSE06": -0.68, "DD-PBE0": -1.05, "HISS": -0.98, "HSE06, relaxed": -0.71}, "notes": ["The film doesn't go back once this form is undone, but in r²SCAN stays 0.16 eV over where it began, which could hide a gain of its own."]}, {"hydrogen_is": "a hydroxyl", "hydrogen": [{"nearest_O_Å": 1.0, "next_O_Å": 1.73, "between_those_O_Å": 2.72, "nearest_O's_metals": "Ga at 1.86 Å (4 O), Zn at 1.97 Å (4 O)", "Bader_charge_e": 0.63}], "trapped_electrons": {"of_the_highest_filled_level": "In with 3 O has 22% (and gains 0.84 e), Zn with 3 O has 14% (and gains 0.30 e)", "closest_of_those_metals": "In–Zn at 2.83 Å, against 3.61 in the perfect film"}, "H's_wavenumbers_cm⁻¹": [3040, 1101, 930], "film's_change": {"furthest_move": "O by 2.62 Å", "move_over_0.5_Å": "2 O", "bonds_broken": "2 In–O and 1 Zn–O", "bonds_made": "2 In–O and 1 Zn–O"}, "atoms_within_3.5_Å_xyz": "H 0.00 0.00 0.00; O -0.80 0.00 -0.60; O 1.33 0.37 1.05; Zn -1.11 1.95 -0.60; Ga -2.32 -0.92 -0.05; Zn 1.84 -1.49 0.98; O -0.46 2.86 0.96; Zn 2.90 1.21 0.32; In 0.57 1.88 2.48; O 1.59 -0.47 -2.75; O -1.76 -2.68 -0.27; O -2.60 -0.83 1.75; O 1.90 -2.59 -0.59; O -0.25 2.65 -2.24", "formation_energy_eV": {"r²SCAN": -0.14, "HSE06": -0.36, "DD-PBE0": -0.73, "HISS": -0.64, "HSE06, relaxed": -0.39}, "notes": ["The film doesn't go back once this form is undone, but in r²SCAN stays 0.78 eV over where it began, which could hide a gain of its own."]}, {"hydrogen_is": "a hydroxyl", "hydrogen": [{"nearest_O_Å": 0.978, "next_O_Å": 2.07, "between_those_O_Å": 3.01, "nearest_O's_metals": "Zn at 1.98 Å (4 O), Zn at 2.11 Å (4 O), In at 2.58 Å (5 O)", "Bader_charge_e": 0.6}], "trapped_electrons": {"of_the_highest_filled_level": "In with 5 O has 22% (and gains 0.65 e), In with 5 O has 17% (and gains 0.45 e)", "closest_of_those_metals": "In–In at 3.00 Å, against 3.63 in the perfect film"}, "H's_wavenumbers_cm⁻¹": [3518, 956, 827], "film's_change": {"furthest_move": "O by 2.07 Å", "move_over_0.5_Å": "2 O and 3 Zn", "bonds_broken": "1 In–O", "bonds_made": "2 In–O and 3 Zn–O"}, "atoms_within_3.5_Å_xyz": "H 0.00 0.00 0.00; O 0.63 0.01 0.75; O -1.49 -0.62 -1.28; Zn 0.74 -2.07 1.08; Zn 2.30 0.88 0.16; Zn -1.99 1.14 -1.79; In -0.31 1.91 2.22; O 1.06 -2.84 -0.72; Ga -2.97 -1.29 -0.41; O 1.16 -0.82 -3.01; O -1.13 2.79 -1.44; O 2.09 2.64 -0.88", "formation_energy_eV": {"r²SCAN": -0.05, "HSE06": -0.26, "DD-PBE0": -0.62, "HISS": -0.47, "HSE06, relaxed": -0.3}, "notes": ["Here, in r²SCAN, the highest filled level lies over the conduction edge or within 0.3 eV of it, so in a larger cell the band may take its electrons.", "The film doesn't go back once this form is undone, but in r²SCAN stays 0.37 eV over where it began, which could hide a gain of its own."]}], "that_level_with_the_lower_of_H⁻_and_a_hydroxyl_beside_two_trapped_electrons_eV": {"r²SCAN": 0.54, "HSE06": 0.33, "DD-PBE0": -0.03, "HISS": 0.02, "HSE06, relaxed": 0.3}, "methods_agree_on_that_one's_sign": false, "notes": ["The defect was undone at 64 minima of charge +1, and gains of up to 0.51 eV were added back at 11 of all 374."], "run_times": ["rough r²SCAN relaxations of a search, in our DFT code, 182 runs (168 to 169 atoms): 87 to 2,795 s each on 4 vCPUs (AMD EPYC, Intel Xeon).", "r²SCAN single points at the search's sites, with the search for lower states, in our DFT code, 4 runs (169 atoms): 92 to 117 s each on one H200.", "r²SCAN relaxation and single point, in our DFT code, 7 runs (169 atoms): 17 to 21 s each on one H200.", "single points in HSE06, DD-PBE0, HISS, with the search for lower states, in our DFT code, 20 runs (168 to 169 atoms): 38 to 56 s each on one H200.", "HSE06 relaxation and single point, in our DFT code, 8 runs (168 to 169 atoms): 20 to 31 s each on one H200.", "r²SCAN relaxation and single point, in our DFT code, 7 runs (168 to 169 atoms): 205 to 525 s each on 8 vCPUs (AMD EPYC, Intel Xeon).", "rough r²SCAN relaxations of a search, in our DFT code (168 atoms): 65 s on 8 vCPUs (AMD EPYC).", "single points in r²SCAN, HSE06, DD-PBE0, HISS, with the search for lower states, in our DFT code (168 atoms): 120 s on one H200.", "single points in HSE06, with the search for lower states, in our DFT code (168 atoms): 36 s on one H200.", "the whole cell's rough r²SCAN force constants, by finite differences, in our DFT code, 17 runs (169 atoms): 123 to 169 s each on one H200.", "r²SCAN saddle search and single point, in our DFT code, 12 runs (169 atoms): 13 to 28 s each on one H200.", "HSE06 saddle search and single point, in our DFT code, 12 runs (169 atoms): 32 to 63 s each on one H200.", "the molecule H₂ in each method, in our DFT code (2 atoms): 179 s on 8 vCPUs (AMD EPYC).", "r²SCAN saddle search and single point, in our DFT code, 6 runs (169 atoms): 248 to 1,094 s each on 8 vCPUs (AMD EPYC, Intel Xeon).", "single points in HSE06, DD-PBE0, HISS, with the search for lower states, in our DFT code, 9 runs (169 atoms): 40 to 69 s each on one H100.", "HSE06 saddle search and single point, in our DFT code, 6 runs (169 atoms): 30 to 45 s each on one H100.", "the whole cell's rough r²SCAN force constants, by finite differences, in our DFT code, 6 runs (169 atoms): 132 to 165 s each on one H100.", "r²SCAN force constants by finite differences, in our DFT code, 7 runs (169 atoms): 10 to 20 s each on one H200.", "HSE06 relaxation and single point, in our DFT code, 3 runs (169 atoms): 25 to 30 s each on one H100.", "r²SCAN force constants by finite differences, in our DFT code, 3 runs (169 atoms): 404 to 1,051 s each on 8 vCPUs (AMD EPYC, Intel Xeon)."]}